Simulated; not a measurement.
{"formula": "YNi4Al8", "space_group": "I4/mmm", "property": "surface energy and work function", "of": {"face": "(1 0 1)", "terminations": ["Al, with Ni2Al2 at 0.68 Å beneath it as cut", "Al, with YNi2Al2 at 1.21 Å beneath it as cut"]}, "method": {"name": "r²SCAN on a slab", "program": "dft", "known_error": "In our r²SCAN tests, work functions were 0.2 eV too low on average and up to 0.7 (37 faces of 16 crystals), and five elements' mean surface energies within 21% of measurement; compounds' are untested."}, "notes": ["The slab has no spin, so any moment that Ni would take up at the face is left out.", "The surface stress is rough: in our test on one face of a metal, it went from 0.8 to 1.9 N/m with the mesh and the thickness.", "The cut breaks 23.6 Al–Al (2.69 to 3.15 Å), 18.9 Ni–Al (2.49 to 2.61 Å), 11.8 Y–Al (2.94 to 3.16 Å), 4.7 Ni–Ni (2.53 Å) and 4.7 Y–Ni (3.27 Å) bonds per nm², for the two new faces together.", "The slab's two sides differ, so its energy and stress are their means, and any pair of numbers is in the order of the terminations.", "The slab is bare and stoichiometric. A learned potential (PET-OMat) chose its cut and starting positions, from which r²SCAN relaxed it, with its middle held. A reconstruction may have been missed, and no other thickness was tried."], "values": {"mean_surface_energy_J_per_m2": 1.78, "work_function_eV": [4.43, 4.13], "mean_tensile_surface_stress_averaged_over_directions_N_per_m": 1.2, "outer_atoms_move_out_from_slab_middle_A": [{"Al": -0.21}, {"Al": -0.12}]}, "structure": {"cell": {"a": 8.539, "c": 5.051}, "sites": [["Y", "2a", 0, 0, 0], ["Ni", "8f", 0.25, 0.25, 0.25], ["Al", "8i", 0.3442, 0, 0], ["Al", "8j", 0.2774, 0.5, 0]], "relaxed_in": "r²SCAN", "starting_structure": "a calculated one from the Alexandria database", "slab": {"atoms": 39, "thickness_A": 13.0, "surface_cell": {"a": 6.54, "b": 6.54, "gamma": 81.4}}}, "ground_state": {"method": "r²SCAN", "program": "dft", "energy_above_hull_meV_per_atom": 6, "magnetic_order": "none"}, "notes_on_the_results": {"notes": ["Another cut of this face gives 1.8 J/m², as the mean of its two sides."]}, "run_times": {"this_property": ["The learned potential PET-OMat, first guess at the structure, which DFT may not use (13 atoms): 9 s on 4 vCPUs (AMD EPYC).", "The learned potential PET-OMat, screening and relaxations of candidate slabs, 3 runs (at most 112 atoms): from 48 s (1 face) to 3.6 min (12 faces) on 16 vCPUs (AMD EPYC), summing to 5.9 min.", "r²SCAN relaxation in a fixed cell, 6 runs (cell with vacuum): from 31 s (26 atoms, 64 k-points, 4 steps) to 4.0 min (78 atoms, 20 k-points, 5 steps) on 16 vCPUs (Intel Xeon), summing to 9.2 min.", "r²SCAN single point, 12 runs: from 13 s (13 atoms, 11×11×11 k-mesh) to 4.7 min (78 atoms, 42 k-points, cell with vacuum) on 16 vCPUs (Intel Xeon), summing to 20 min.", "Together these used 9.3 vCPU-hours.", "These runs were for 6 cuts of its faces together."]}}